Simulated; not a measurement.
{"formula": "C12H16O7", "space_group": "P-1", "property": "band gap", "method": {"name": "HSE06, without phonons or spin–orbit coupling, but for the values that name the coupling", "program": "dft", "known_error": "In our tests on crystals of molecules or rare-gas atoms, HSE06's gap was 2 to 4.6 eV narrower than our G₀W₀'s and 3.8 narrower than one measured band gap, though 0.3 above one edge of absorption."}, "notes": ["Coordinates of k are in the reciprocal axes of the conventional cell."], "values": {"band_gap_eV": 5.12, "gap_type": "indirect", "valence_top_at": "zone-boundary point k = (0.5, 0, 0.5)", "conduction_bottom_at": "Γ", "least_direct_gap_eV": 5.15, "least_direct_gap_at": "Γ", "band_gap_with_spin_orbit_eV": 5.12}, "structure": {"cell": {"a": 8.037, "b": 8.669, "c": 10.052, "alpha": 69.32, "beta": 77.13, "gamma": 68.93}, "sites": [["C", "2i", 0.048, 0.2214, 0.0566], ["C", "2i", 0.0502, 0.9236, 0.712], ["C", "2i", 0.0866, 0.7138, 0.0501], ["C", "2i", 0.1422, 0.7251, 0.753], ["C", "2i", 0.1816, 0.647, 0.6321], ["C", "2i", 0.1785, 0.0311, 0.6492], ["C", "2i", 0.2369, 0.2108, 0.9901], ["C", "2i", 0.2683, 0.2313, 0.4414], ["C", "2i", 0.2767, 0.6987, 0.9736], ["C", "2i", 0.3109, 0.6748, 0.3931], ["C", "2i", 0.3106, 0.6674, 0.8307], ["C", "2i", 0.4196, 0.7804, 0.2835], ["H", "2i", 0.0455, 0.041, 0.364], ["H", "2i", 0.0495, 0.8031, 0.1133], ["H", "2i", 0.077, 0.5882, 0.1216], ["H", "2i", 0.1854, 0.6898, 0.3574], ["H", "2i", 0.2388, 0.3366, 0.9145], ["H", "2i", 0.2296, 0.2938, 0.3336], ["H", "2i", 0.2844, 0.1167, 0.9306], ["H", "2i", 0.248, 0.3269, 0.4951], ["H", "2i", 0.3247, 0.1738, 0.0722], ["H", "2i", 0.3035, 0.8221, 0.9474], ["H", "2i", 0.3482, 0.9186, 0.2617], ["H", "2i", 0.3782, 0.5993, 0.0405], ["H", "2i", 0.3855, 0.5371, 0.4253], ["H", "2i", 0.407, 0.1479, 0.4402], ["H", "2i", 0.4434, 0.7481, 0.1841], ["H", "2i", 0.4513, 0.2457, 0.6817], ["O", "2i", 0.0396, 0.0535, 0.1551], ["O", "2i", 0.0073, 0.6675, 0.8548], ["O", "2i", 0.1444, 0.5204, 0.6412], ["O", "2i", 0.1493, 0.1277, 0.5153], ["O", "2i", 0.2647, 0.7362, 0.5183], ["O", "2i", 0.2924, 0.0279, 0.7118], ["O", "2i", 0.4582, 0.6008, 0.7776]], "relaxed_in": "r²SCAN+rVV10", "starting_structure": "a measured one from the Crystallography Open Database"}, "ground_state": {"method": "r²SCAN+rVV10", "program": "dft", "energy_above_hull_meV_per_atom": 227, "band_gap_eV": 3.77, "magnetic_order": "none"}, "notes_on_the_results": {"notes": ["Spin–orbit coupling doesn't change the gap in r²SCAN on this structure, and so is taken not to change HSE06's.", "The remaining notes are on the crystal's structure and ground state.", "Its volume ends 11% smaller than in the measured structure from which it began. The calculation leaves out thermal and zero-point expansion."]}, "run_times": {"this_property": ["HSE06 single point with band energies (70 atoms, 12 k-points, bands at 6 k-points): 53 s on 32 vCPUs (Intel Xeon).", "r²SCAN single point, 2 runs (70 atoms): 12 s (18 k-points) and 42 s (80 k-points) on 16 vCPUs (Intel Xeon).", "r²SCAN single point with band energies, 2 runs (70 atoms, 18 k-points): 25 s (bands at 30 k-points) and 42 s (bands at 97 k-points) on 16 vCPUs (Intel Xeon).", "r²SCAN+SOC single point with band energies (70 atoms, 18 k-points, with a search for the band edges over many further k-points): 55 s on 16 vCPUs (Intel Xeon).", "Together these used 75 vCPU-minutes.", "Of these, the runs added for a study of the band edges with spin–orbit coupling (methods run: r²SCAN, r²SCAN+SOC) used 47 vCPU-minutes.", "A calculation may also rest on runs that weren't added for it."]}}